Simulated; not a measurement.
{"formula": "Sr3CaMn3TiO12", "space_group": "Pma2", "property": "refractive index and optical absorption", "method": {"name": "r²SCAN+U by independent particles, moved to HSE06's gap, without excitons, local fields, phonons or spin–orbit coupling", "program": "dft", "known_error": "We have no test on magnets, and in our tests on 54 other crystals with direct gaps over 1.2 eV, it missed the refractive index measured below the gap by 3% on average."}, "notes": ["The onsets share the error of HSE06's gap. In our tests on 44 magnetic insulators of 3d metals, HSE06 missed the measured gap, mostly an edge of absorption, by 0.7 eV on average, and was usually too wide.", "The remaining notes are on the crystal's structure and ground state.", "In our tests on oxides, the gap in r²SCAN with a U missed measured ones by 0.5 eV on average, and was about as often too wide as too narrow.", "r²SCAN+U can choose the wrong magnetic order, or give one to a crystal that really has none."], "caution": "Some of these results are doubtful; see the notes after them.", "structure": {"cell": {"a": 7.605, "b": 7.594, "c": 7.659}, "sites": [["Sr", "2c", 0.25, 0.2474, 0.0007], ["Sr", "2c", 0.25, 0.2471, 0.4941], ["Sr", "2c", 0.25, 0.7518, 0], ["Ca", "2c", 0.25, 0.7543, 0.492], ["Mn", "2a", 0, 0, 0.2487], ["Mn", "2a", 0, 0, 0.7451], ["Mn", "2b", 0, 0.5, 0.2482], ["Ti", "2b", 0, 0.5, 0.7441], ["O", "2a", 0, 0, 0.4965], ["O", "2a", 0, 0, 0.9983], ["O", "2b", 0, 0.5, 0.0017], ["O", "2b", 0, 0.5, 0.4925], ["O", "2c", 0.25, 0.53, 0.7406], ["O", "2c", 0.25, 0.478, 0.2476], ["O", "2c", 0.25, 0.9642, 0.7392], ["O", "2c", 0.25, 1.0204, 0.2483], ["O", "4d", -0.0285, 0.7549, 0.7475], ["O", "4d", 0.0257, 0.7507, 0.254]], "relaxed_in": "r²SCAN+U (U = 1.7 eV on Mn and 1.4 eV on Ti)", "starting_structure": "a calculated one from the Materials Project"}, "values": {"refractive_index_at_long_wavelengths": 2.5, "electronic_permittivity": 6.23, "refractive_index_at_589_nm": 2.81, "refractive_index_at_589_nm_by_polarisation": {"along a": 2.87, "along b": 2.81, "along c": 2.76}, "birefringence_at_long_wavelengths": 0.037, "birefringence_at_589_nm": 0.106, "abbe_number": null, "onset_of_direct_absorption_at_1_per_μm_eV": 2.32, "onset_above_band_gap_eV": 0.4, "onset_of_direct_absorption_at_10_per_μm_eV": 2.69, "direct_absorption_at_589_nm_per_μm": 0.029, "efficiency_of_an_ideal_solar_cell_0.5_μm_thick_by_direct_absorption_percent": 13.9}, "ground_state": {"method": "r²SCAN+U", "program": "dft", "energy_above_hull_meV_per_atom": 35, "magnetic_order": "antiferromagnetic"}, "notes_on_the_results": {"notes": ["Every transition is moved up by 1.05 eV, which makes the least direct gap 1.91 eV, as in HSE06. That is also its band gap. The calculated cell is nearly 8 copies of a smaller one, whose bands it folds together, so the least direct gap here may be an indirect gap of that smaller cell.", "The transition across r²SCAN+U's least direct gap, at Γ in this cell's folded zone, is forbidden or nearly so: its Kane energy 2|p|²/m is under 0.01 eV. The first transition at that point whose mean Kane energy is 1 eV or more lies 0.86 eV higher.", "Direct absorption that is under 1 per μm, but can still matter in a thick piece, begins at the least direct gap of 1.91 eV.", "Some polarisation reaches 1 per μm at 2.29 eV, and at 2.41 eV all of them do, a spread of 0.12 eV. By axis, it is first reached at 2.30 eV along a, 2.29 eV along b and 2.41 eV along c.", "Up to 9 eV, the mean ε₂, smoothed by 0.1 eV, has peaks of 5.9 at 3.2 eV and 7.8 at 5.1 eV.", "Light of 589 nm lies above the direct gap, so the index there is the real part of a complex one, which we haven't tested and which can change fast with the wavelength. The mean index rises by 0.3582 from 656 to 486 nm, for an Abbe number of 5.1, which doesn't count, since the crystal absorbs at or near those wavelengths.", "Sunlight (AM1.5G) offers 16.6 mA/cm² above the band gap of 1.91 eV, of which a film 500 nm thick on a mirror, with no reflection at its front, absorbs 9.5. With only the radiative loss of a perfect absorber with that gap, a film's efficiency would be 13.9%. That is as uncertain as the absorption near the edge.", "The shift exceeds the gap that it corrects, so the strength of the absorption near the edge is uncertain. Where that absorption is strong, the index is uncertain too, even at long wavelengths. In a magnet one shift for all transitions is crude, and those within an ion's own shell, which colour many such crystals, are missing."]}, "run_times": {"this_property": ["HSE06 single point with band energies (40 atoms, 3×3×3 k-mesh, bands at 6 k-points, spin-polarised): 88 s on 32 vCPUs (Intel Xeon).", "r²SCAN+U single point with independent-particle optics (40 atoms, 96 k-points, 48-point k-mesh for the optics, 352 bands, k·p interpolation between the k-points, spin-polarised): 3.0 min on 16 vCPUs (AMD EPYC).", "r²SCAN+U single point with independent-particle optics (40 atoms, 96 k-points, 1 k-point for the optics, 129 empty bands, spin-polarised): 7.8 min on 16 vCPUs (Intel Xeon).", "Together these used 3.7 vCPU-hours."]}}